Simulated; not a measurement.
{"formula": "Cu2GeTeSe2", "space_group": "Imm2", "property": "Bader charges", "method": {"name": "r²SCAN, with Bader's analysis of the density", "program": "our DFT code", "known_error": "In our tests on over 100 crystals, our DFT code's and VASP's mean charges of an element differed by 0.01 e in the median, and by about 0.3 e at most, in perchlorates, where our DFT code's match a calculation with all the electrons."}, "notes": ["A Bader charge is not an oxidation state: in a salt it's usually smaller, and in an alloy it also counts how the atoms share the space.", "Our own script averages the atoms' charges, and gives any maximum of the density on a bond between two like atoms of a non-metal or metalloid to those atoms.", "Electrons between the atoms, as in an electride, count as an atom's unless the density has a maximum there.", "The values leave out spin–orbit coupling.", "The remaining notes are on the crystal's structure and ground state.", "r²SCAN puts Cu's and Ag's filled d levels too high, so such a compound's gap is typically 0.6 to 1.1 eV too narrow, and can close."], "structure": {"cell": {"a": 4.068, "b": 11.94, "c": 5.729}, "sites": [["Cu", "4d", 0, 0.3241, 0], ["Ge", "2a", 0, 0, 0.0609], ["Te", "2b", 0, 0.5, 0.2599], ["Se", "4d", 0, 0.1717, 0.2751]], "relaxed_in": "r²SCAN", "starting_structure": "a calculated one from the Open Quantum Materials Database"}, "values": {"mean_charges_e": {"Cu": 0.38, "Ge": 0.69, "Te": -0.22, "Se": -0.62}, "mean_basin_volumes_Å3": {"Cu": 15.6, "Ge": 18.6, "Te": 33.9, "Se": 27.7}}, "ground_state": {"method": "r²SCAN", "program": "our DFT code", "energy_above_hull_meV_per_atom": 11, "magnetic_order": "none"}, "run_times": {"this_property": ["Our DFT code, r²SCAN single point with Bader charges (6 atoms, 648 k-points): 41 s on 4 vCPUs (AMD EPYC)."]}}